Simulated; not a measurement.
{"formula": "BaMgCuSn2", "space_group": "I-4m2", "property": "Bader charges", "method": {"name": "r²SCAN, with Bader's analysis of the density", "program": "our DFT code", "known_error": "In our tests on over 100 crystals, our DFT code's and VASP's mean charges of an element differed by 0.01 e in the median, and by about 0.3 e at most, in perchlorates, where our DFT code's match a calculation with all the electrons."}, "notes": ["A Bader charge is not an oxidation state: in a salt it's usually smaller, and in an alloy it also counts how the atoms share the space.", "Our own script averages the atoms' charges, and gives any maximum of the density on a bond between two like atoms of a non-metal or metalloid to those atoms.", "Electrons between the atoms, as in an electride, count as an atom's unless the density has a maximum there.", "The values leave out spin–orbit coupling."], "structure": {"cell": {"a": 4.725, "c": 11.869}, "sites": [["Ba", "2a", 0, 0, 0], ["Mg", "2c", 0, 0.5, 0.25], ["Cu", "2d", 0, 0.5, 0.75], ["Sn", "4e", 0, 0, 0.3766]], "relaxed_in": "r²SCAN", "starting_structure": "a calculated one from the Alexandria database"}, "values": {"mean_charges_e": {"Ba": 1.25, "Mg": 1.48, "Cu": -0.3, "Sn": -1.21}, "mean_basin_volumes_Å3": {"Ba": 28.2, "Mg": 7.6, "Cu": 20.9, "Sn": 37.9}}, "ground_state": {"method": "r²SCAN", "program": "our DFT code", "energy_above_hull_meV_per_atom": 68, "magnetic_order": "none"}, "run_times": {"this_property": ["Our DFT code, r²SCAN single point with Bader charges (5 atoms, 864 k-points): 28 s on 4 vCPUs (AMD EPYC)."]}}